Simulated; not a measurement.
{"formula": "NiIr2Pd", "space_group": "R-3m", "property": "band gap", "method": {"name": "HSE06, without phonons or spin–orbit coupling", "program": "dft", "known_error": "In our tests HSE06 closed several narrow gaps, of up to 0.3 eV, and an optical one of 0.75 eV. A zero can also be false where the real crystal has a lower symmetry."}, "notes": ["The remaining notes are on the crystal's structure and ground state.", "r²SCAN can give a metal moments that are too large, or that the real one lacks, and can choose the wrong order."], "structure": {"cell": {"a": 2.697, "c": 25.849}, "sites": [["Ni", "3a", 0, 0, 0], ["Ir", "6c", 0, 0, 0.2554], ["Pd", "3b", 0, 0, 0.5]], "relaxed_in": "r²SCAN", "starting_structure": "a calculated one from the Alexandria database"}, "values": {"band_gap_eV": 0.0}, "ground_state": {"method": "r²SCAN", "program": "dft", "energy_above_hull_meV_per_atom": 80, "band_gap_eV": 0.0, "band_gap_with_spin_orbit_eV": 0.0, "magnetic_order": "ferromagnetic"}, "notes_on_the_results": {"notes": ["Neither spin has a gap at the Fermi level in HSE06."]}, "run_times": {"this_property": ["HSE06 single point with band energies (4 atoms, 432 k-points, bands at 8 k-points, spin-polarised): 29 s on 16 vCPUs (AMD EPYC).", "HSE06 single point (4 atoms, 432 k-points, spin-polarised): 23 s on 16 vCPUs (Intel Xeon).", "Together these used 14 vCPU-minutes."]}}